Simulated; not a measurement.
{"formula": "V2CS", "space_group": "R-3m", "property": "plasma frequency and Fermi velocity", "method": {"name": "r²SCAN", "program": "The DFT code and BoltzTraP2 26.3.1", "known_error": "In our tests on 28 metals, its plasma frequencies missed the measured ones by 13% in the median and were mostly too high, most of all in the magnets Fe and FeSn, at 1.7 and 2.6 times the measured."}, "notes": ["BoltzTraP2 interpolated the bands from 228 irreducible k-points. The sums over the Fermi surface are at 300 K, without spin–orbit coupling. The plasma frequency is Drude's, unscreened. All electrons are taken to have one mean free path λ, which isn't calculated. Correlations that make electrons heavier are left out.", "These are the figures of the magnetic order that is given, and can change much with that order.", "The remaining notes are on the crystal's structure and ground state.", "r²SCAN can give a metal moments that are too large, or that the real one lacks, and can choose the wrong order."], "structure": {"cell": {"a": 3.116, "c": 16.482}, "sites": [["V", "6c", 0, 0, 0.2729], ["C", "3a", 0, 0, 0], ["S", "3b", 0, 0, 0.5]], "relaxed_in": "r²SCAN", "starting_structure": "a calculated one from the Alexandria database"}, "values": {"plasma_frequency_eV": 2.87, "rms_fermi_velocity_1e5_m_per_s": 2.92, "resistivity_times_mean_free_path_1e-16_ohm_m2": 18.4, "lowest_plasma_frequency_eV": 1.45, "highest_plasma_frequency_eV": 3.36, "resistivity_times_mean_free_path_along_best_axis_1e-16_ohm_m2": 13.6, "resistivity_times_mean_free_path_along_worst_axis_1e-16_ohm_m2": 61.8}, "ground_state": {"method": "r²SCAN", "program": "dft", "energy_above_hull_meV_per_atom": 170, "magnetic_order": "antiferromagnetic"}, "notes_on_the_results": {"notes": ["The plasma frequency is 3.36 eV in the ab plane and 1.45 along c, with a root mean square of 2.87. On their own k-mesh, these sums have 0.43 states per eV and atom at the Fermi level.", "The resistivity times λ is 13.6 × 10⁻¹⁶ Ω m² in the ab plane and 61.8 along c, with a harmonic mean of 18.4."]}, "run_times": {"this_property": ["r²SCAN single point with band energies, 3 runs (8 atoms, 1,024 k-points, spin-polarised): from 16 s (bands at 111 k-points) to 24 s (bands at 320 k-points) on 16 vCPUs (Intel Xeon), summing to 58 s.", "BoltzTraP2, band interpolation and Boltzmann transport, 2 runs (8 atoms, 12 bands): 7 s (111 irreducible k-points) and 7 s (228 irreducible k-points) on 4 vCPUs (Intel Xeon).", "Together these used 16 vCPU-minutes."]}}